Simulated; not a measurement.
{"formula": "Sr2CoZnN", "space_group": "P4/mmm", "property": "plasma frequency and Fermi velocity", "method": {"name": "r²SCAN", "program": "The DFT code and BoltzTraP2 26.3.1", "known_error": "In our tests on 28 metals, its plasma frequencies missed the measured ones by 13% in the median and were mostly too high, most of all in the magnets Fe and FeSn, at 1.7 and 2.6 times the measured."}, "notes": ["BoltzTraP2 interpolated the bands from 245 irreducible k-points. The sums over the Fermi surface are at 300 K, without spin–orbit coupling. The plasma frequency is Drude's, unscreened. All electrons are taken to have one mean free path λ, which isn't calculated. Correlations that make electrons heavier are left out.", "These are the figures of the magnetic order that is given, and can change much with that order.", "The remaining notes are on the crystal's structure and ground state.", "r²SCAN can give a metal moments that are too large, or that the real one lacks, and can choose the wrong order.", "r²SCAN puts the magnetic metals Cr, Fe and Co too low in energy beside many of their compounds, so this crystal's energy above the hull may be too high."], "structure": {"cell": {"a": 5.444, "c": 3.571}, "sites": [["Sr", "2e", 0, 0.5, 0.5], ["Co", "1a", 0, 0, 0], ["Zn", "1c", 0.5, 0.5, 0], ["N", "1b", 0, 0, 0.5]], "relaxed_in": "r²SCAN", "starting_structure": "a calculated one from the Alexandria database"}, "values": {"plasma_frequency_eV": 2.98, "rms_fermi_velocity_1e5_m_per_s": 4.09, "resistivity_times_mean_free_path_1e-16_ohm_m2": 24.8, "lowest_plasma_frequency_eV": 2.9, "highest_plasma_frequency_eV": 3.15, "resistivity_times_mean_free_path_along_best_axis_1e-16_ohm_m2": 22.7, "resistivity_times_mean_free_path_along_worst_axis_1e-16_ohm_m2": 26.0}, "ground_state": {"method": "r²SCAN", "program": "dft", "energy_above_hull_meV_per_atom": 89, "magnetic_order": "antiferromagnetic"}, "notes_on_the_results": {"notes": ["The plasma frequency is 2.90 eV in the ab plane and 3.15 along c, with a root mean square of 2.98. On their own k-mesh, these sums have 0.43 states per eV and atom at the Fermi level.", "The resistivity times λ is 26.0 × 10⁻¹⁶ Ω m² in the ab plane and 22.7 along c, with a harmonic mean of 24.8."]}, "run_times": {"this_property": ["r²SCAN single point with band energies, 5 runs (10 atoms, 512 k-points, spin-polarised): from 19 s (bands at 48 k-points) to 42 s (bands at 245 k-points) on 16 vCPUs (AMD EPYC), summing to 2.6 min.", "BoltzTraP2, band interpolation and Boltzmann transport, 3 runs (10 atoms, 10 bands): from 4 s (48 irreducible k-points) to 5 s (245 irreducible k-points) on 4 vCPUs (AMD EPYC), summing to 14 s.", "Together these used 43 vCPU-minutes."]}}